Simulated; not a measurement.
{"formula": "Rb2TlPaTe4", "space_group": "P2/m", "property": "orbital make-up of the electronic states", "method": {"name": "r²SCAN+rVV10, with Löwdin's projections of the states", "program": "our DFT code", "known_error": "In our tests on 61 crystals, our DFT code and VASP agreed within 0.05 eV on a centre and 1 point on a share nine times in ten, but another choice of orbitals often changes a share by 10 to 60% of itself, and typically moves a centre by 0.1 eV, or by 0.3 for an early metal's d and 0.7 for a metal's p."}, "notes": ["Our DFT code projects the states on free atoms' orbitals, made orthogonal by Löwdin's method, and our own script averages over energy, so counts and shares are approximate.", "A shell's centre is the mean energy of the middle 80% of its filled states, over all its element's atoms, and its marks are the means around their 10% and 90% points. Its count includes its share of the bonds, so a formally empty shell has one too.", "In reality the 5f states of Pa are much changed by spin–orbit coupling and by correlation, which are left out, so their figures are only a rough guide.", "The shares of the highest filled and the lowest empty state are means over any states that are degenerate with them. Those within 0.3 eV can differ, since a flatter band nearby can outweigh that state.", "The rest of the states lies in shells that aren't named, such as most elements' outer s, or in no orbital, as between the atoms. Most metals' empty p shells aren't projected on, so their neighbours' counts and shares take in part of that weight.", "The d shell of Pa is wide enough to take in part of the neighbours' states, so its weight in the filled states can be too high.", "These states are calculated without spin–orbit coupling, which would split Rb 4p, Te 5p and Tl 6p, and could mix or swap the make-up of the band edges.", "The remaining notes are on the crystal's structure and ground state.", "Few compounds of Pa have been made, so a missing competing phase is likelier than usual.", "The ground state's two gaps alone don't show whether spin–orbit coupling has inverted the bands.", "Without spin–orbit coupling, a narrow gap in r²SCAN+rVV10 of a compound of Sb, Te, Hg or Tl can be too wide as well as too narrow.", "With spin–orbit coupling a gap in r²SCAN+rVV10 is usually too narrow, unless the bands are inverted, so it needn't be nearer the real one than the gap without."], "structure": {"cell": {"a": 8.384, "b": 4.613, "c": 8.562, "beta": 106.89}, "sites": [["Rb", "1a", 0, 0, 0], ["Rb", "1e", 0.5, 0.5, 0], ["Tl", "1f", 0, 0.5, 0.5], ["Pa", "1g", 0.5, 0, 0.5], ["Te", "2m", 0.2735, 0, 0.7039], ["Te", "2n", 0.2911, 0.5, 0.3025]], "relaxed_in": "r²SCAN+rVV10", "starting_structure": "a calculated one from the Alexandria database"}, "values": {"filled_shells": {"Rb 4p": {"electrons_per_atom": 6.0, "centre_eV": -11.51, "lower_mark_eV": -12.0, "upper_mark_eV": -10.7}, "Tl 6s": {"electrons_per_atom": 1.9, "centre_eV": -4.38, "lower_mark_eV": -5.8, "upper_mark_eV": -0.4}, "Tl 6p": {"electrons_per_atom": 1.2, "centre_eV": null, "lower_mark_eV": null, "upper_mark_eV": -1.1}, "Pa 6d": {"electrons_per_atom": 2.8, "centre_eV": null, "lower_mark_eV": null, "upper_mark_eV": -1.1}, "Pa 5f": {"electrons_per_atom": 1.7, "centre_eV": -1.15, "lower_mark_eV": -2.3, "upper_mark_eV": -0.4}, "Te 5s": {"electrons_per_atom": 1.7, "centre_eV": -10.32, "lower_mark_eV": -11.2, "upper_mark_eV": -9.1}, "Te 5p": {"electrons_per_atom": 4.5, "centre_eV": -1.84, "lower_mark_eV": -3.3, "upper_mark_eV": -0.7}}, "shares_within_0.3_eV_of_the_valence_band_top_percent": {"Te 5p": 54, "Pa 5f": 20, "Tl 6s": 17, "Pa 6d": 6, "Te 5s": 1, "Tl 6p": 1, "the rest": 2}, "shares_within_0.3_eV_of_the_conduction_band_bottom_percent": {"Pa 5f": 94, "Pa 6d": 2, "Te 5p": 2, "the rest": 1}, "shares_of_the_highest_filled_state_percent": {"Te 5p": 43, "Pa 5f": 36, "Tl 6s": 20, "Te 5s": 1, "the rest": 1}, "shares_of_the_lowest_empty_state_percent": {"Pa 5f": 97, "Tl 6p": 1, "Te 5p": 1, "the rest": 1}}, "ground_state": {"method": "r²SCAN+rVV10", "program": "our DFT code", "energy_above_hull_meV_per_atom": 1, "magnetic_order": "none"}, "notes_on_the_results": {"notes": ["Part of Tl 6p lies far down, among the s bands, which pull its lower mark down to −10.4 eV, and can pull its centre too, which comes out at −3.44 eV, so neither is given as a value.", "Part of Pa 6d lies far down, among the s bands, which pull its lower mark down to −10.4 eV, and can pull its centre too, which comes out at −3.25 eV, so neither is given as a value.", "Energies are from the valence-band top, and states are counted down to −12 eV, or −17 for Rb 4p, Tl 6s, Tl 6p, Pa 6d, Te 5s and Te 5p. A shell may have gaps between its marks, so its centre is a mean and needn't be a level. Weight in a distant band can pull a mark far out, and the centre too.", "The highest energy at which Rb 4p holds most of the states is −11.03 eV, with no empty range between that and the next filled states."]}, "run_times": {"this_property": ["Our DFT code, r²SCAN+rVV10 single point with density of states (8 atoms, 112 k-points, 588-point k-mesh for the density of states): 85 s on 16 vCPUs (Intel Xeon)."]}}